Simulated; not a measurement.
{"formula": "KZn4P3", "space_group": "R-3m", "property": "point defect", "of": {"defect": "interstitial K"}, "method": {"name": "HSE06 supercell at one k-point, with the atoms held where r²SCAN left them after a search in PBEsol, and corrected for its size", "program": "VASP 6.6.1, with our DFT code for the band gap and the permittivities, and pydefect 0.10.1 for the correction"}, "notes": ["Charges from +1 to −1 were calculated, in a supercell of 56 atoms whose images lie 10.6 Å apart. There, at one mean-value k-point, away from Γ, VASP relaxed eight defect structures with PBEsol, and then, with r²SCAN, the best at each charge that the defect held. A relaxation stops, often at its first step in the second functional, once it is predicted to gain under 4 meV more in the first or 8 meV in the second, and that gain is counted. One that runs out of steps may have up to 50 meV left. The size correction (after Kumagai and Oba) uses a static permittivity of 18 to 29 by axis.", "Only its likeliest places were calculated, so a lower one may have been missed. Only the nearest neighbours are listed, so longer bonds may be left out."], "caution": "Some of these results are doubtful; see the notes after them.", "values": {"host_band_gap_eV": 1.2, "stable_charges": [1, 0], "transition_levels": [{"charges": "+1/0", "above_valence_band_eV": null, "below_conduction_band_eV": null}]}, "structure": {"cell": {"a": 4.015, "c": 34.23}, "sites": [["K", "3a", 0, 0, 0], ["Zn", "6c", 0, 0, 0.1964], ["Zn", "6c", 0, 0, 0.4134], ["P", "3b", 0, 0, 0.5], ["P", "6c", 0, 0, 0.265]], "relaxed_in": "r²SCAN", "starting_structure": "a measured one from the Crystallography Open Database"}, "ground_state": {"method": "r²SCAN", "program": "our DFT code", "energy_above_hull_meV_per_atom": 0, "magnetic_order": "none"}, "notes_on_the_results": {"notes": ["VASP then ran HSE06 on two of the defect's structures and on the perfect cell, with the atoms held. Those are the states that were stable in r²SCAN or might become so, and the hybrid hasn't tested any other charge. The valence-band top is the perfect cell's highest level, moved by r²SCAN's step from its k-point to the true top, and the gap of 1.2 eV is HSE06's by our DFT code.", "A carrier is widely spread in the hybrid. In so small a cell its exchange with itself and the size correction then make its level too deep, so that isn't settled.", "As the Fermi level rises through the gap, the defect's charge goes from +1 to 0. (+1/0) isn't settled, and came out 0.94 eV above the valence-band top and 0.26 eV below the conduction-band bottom. No negative state was found to be stable in the gap.", "Counting from the valence-band top, the study from r²SCAN's energies, in the same gap, has (+1/0) at 1.05 eV.", "At a charge of +1, it has 7 Zn at 2.86 to 2.95 Å and 6 P at 2.93 to 2.99 Å, and 2 Zn atoms have moved 0.8 to 0.9 Å away from it. At a charge of 0, with one unpaired electron, it has 7 Zn at 2.83 to 2.93 Å and 6 P at 2.92 to 3.03 Å, and one Zn atom has moved 1.0 Å away from it.", "At a charge of 0 a carrier has a wide orbital, which in so small a cell gains up to 0.12 eV too much by exchange with itself, so it may be bound that much less.", "The remaining notes are on the crystal's structure and ground state.", "Learned potentials relaxed some other structures of this formula and put them higher, and DFT didn't calculate them, so one may still be lower.", "At its size, the gap in r²SCAN is typically 20 to 40% too narrow, by our tests, and can be under half the real one."], "on_the_method": {"known_error": "This sort of defect wasn't checked systematically, but donors' levels deeper than 0.1 eV were 0.3 eV from measured ones on average, and anion vacancies' 0.5 eV."}}, "run_times": {"this_property": ["Our DFT code, r²SCAN single point (8 atoms, 100 k-points): 7 s on 4 vCPUs (Intel Xeon).", "Our DFT code, HSE06 single point with band energies (8 atoms, 98 k-points, bands at 1 k-point): 18 s on 16 vCPUs (AMD EPYC).", "Our DFT code, r²SCAN single point with band energies (8 atoms, 98 k-points, bands at 4 k-points): 7 s on 4 vCPUs (Intel Xeon).", "Our DFT code, r²SCAN DFPT Γ-point phonons, permittivity and Born charges with their ground state (8 atoms, 169 k-points, 512-point k-mesh for the density and further k-points of its own for the field's response): 2.1 min on 16 vCPUs (Intel Xeon).", "pydefect, finite-size charge corrections, 8 runs: 2 to 3 s each on 4 vCPUs, summing to 18 s.", "Its runs, timed or not, include those on the perfect crystal, and the semilocal search for the defect's structures."]}}